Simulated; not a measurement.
{"material": "amorphous SiO₂/largely crystalline HfO₂ with an oxide layer of 75% Lu and 25% Rb", "family": "dipole layers between amorphous silica and largely crystalline hafnia", "design": {"dopant": "Rb", "codopant": "Lu", "share": 75}, "added_cations_1e14_per_cm2": {"Lu": 5.44, "Rb": 1.81}, "method": "Learned potentials made this structure. NEP89 quenched the two films, and PET-MAD relaxed them, and then, with every mass set to 25 u, melted the middle of the stack at 5000 K, held it at 3200 K for 4.5 ps, cooled it to 1400 K in 9 ps and then to 100 K, and relaxed it. r²SCAN at 500 eV (PAW, Γ point, dipole correction) then relaxed it for up to 12 steps, towards 0.12 eV/Å. Atoms tagged 0 stayed where the potentials put them, and those tagged 2 moved as one body. The undoped stacks' and crystalline oxides' values were calculated beforehand in the DFT code, with the same PAW files. A threshold shift is the vacuum step of a blank, which is the same stack with a layer of HfO₂, less this stack's.", "check_against_measurements": "This method missed its check: for six elements, differences between mean shifts were 0.32 V off, where 0.25 was allowed and predicting no change gives 0.44. That supports a large change's direction, and not its size. The other quantities are unchecked. No measured shift was compared for Lu. No measured shift was compared for Rb.", "limits": "There is no silicon channel, gate metal or fixed charge, and the layer was put at the interface by hand. The potentials have no explicit long-range electrostatics. PET-MAD's energies favour large dipoles more than r²SCAN's do, so it probably exaggerates differences between layers. The slab's free faces can set its gap. The melt's height is fixed by an assumed volume for each oxide, which the added thickness mostly repeats.", "note": "This is one small glass. Its step scatters from glass to glass by 0.6 to 1.2 V, depending on the layer, so only the mean of many is a prediction. A state's shares are as the DFT code divides it among the atoms, and another division would give other shares.", "zero_of_the_shifts": "The blank only adds HfO₂ to HfO₂, which should shift nothing, yet its vacuum step lies 0.26 ± 0.05 V from that of the stack with no layer, for an unknown cause. So the zero of these shifts is unsure by about that much, and those from the blank were mostly more negative than the measured ones.", "threshold_shift_of_all_cells_V": {"mean": -0.663, "standard_error": 0.092, "cells": 127, "mean_from_the_stack_with_no_layer": -0.401}, "r2SCAN": {"vacuum_step_hafnia_less_silica_eV": -0.372, "slab_gap_eV": 3.284, "highest_filled_state_shares": {"Si": 0.0, "O": 0.94, "Hf": 0.06, "Lu": 0.0, "Rb": 0.0}, "lowest_empty_state_shares": {"Si": 0.0, "O": 0.38, "Hf": 0.62, "Lu": 0.0, "Rb": 0.0}, "threshold_shift_V": -0.788, "largest_force_left_eV_per_angstrom": 0.053, "dopants": {"Lu": {"effective_coordination_number": 5.52, "oxygen_bond_angstrom": 2.231, "share_of_its_oxygens_on_Si": 0.39, "share_of_its_oxygens_on_Hf": 0.61}, "Rb": {"effective_coordination_number": 5.63, "oxygen_bond_angstrom": 3.024, "share_of_its_oxygens_on_Si": 0.36, "share_of_its_oxygens_on_Hf": 0.82}}, "Si_O_Si_bridges": 42, "oxygens_on_one_Si": 12, "O_O_bonds": 0}, "structure_from_the_learned_potentials": {"cell_angstrom": [10.5, 10.5, 30.0], "elements": "Si Si O O Si O Si O Si Si O O O O O O Si O O Si O O Si O O O O O Si O O O O Si O O Si Si O O Si O Si Si O O Si Si O O O O O O Si O O O O O O O Si O O Si O Si Si O O Si O O O O O O Hf O Hf O O O Hf O O O O O O O Hf O O Hf O O O Hf O Hf Hf Hf Hf O Hf O Hf Hf O Hf O O O O O Hf O O Hf Hf O O Hf Hf O O O O O O O O O Hf Hf O O O Hf O Hf Hf Lu O Lu O Lu Lu O O Rb O Rb Lu Lu O O O O O", "tags": "010100001110000111011110010011111110011000011100010101100011100111101110222111122111211111221222111121221221211221212112212121111211122211211112111111111111111111", "positions_angstrom": [[4.026, 0.804, 6.415], [7.175, 3.683, 12.326], [7.85, 9.579, 5.569], [8.238, 6.318, 10.018], [6.425, 9.243, 6.326], [7.815, 1.216, 8.783], [9.622, 6.257, 6.244], [5.628, 2.714, 9.062], [4.913, 8.079, 10.985], [2.793, 2.745, 10.779], [2.637, 5.914, 12.41], [0.784, 2.546, 5.724], [5.471, 4.987, 5.775], [0.204, 5.222, 5.544], [9.85, 6.064, 7.863], [6.051, 7.771, 9.871], [6.835, 1.967, 9.839], [1.806, 10.018, 9.88], [6.724, 6.075, 7.836], [6.733, 6.393, 9.398], [10.266, 4.154, 9.752], [3.663, 4.028, 10.39], [0.013, 3.894, 11.326], [9.876, 7.841, 5.897], [8.093, 5.905, 5.734], [6.147, 0.786, 10.673], [2.8, 4.302, 5.663], [1.184, 4.244, 7.737], [8.706, 6.16, 11.557], [7.903, 9.899, 12.906], [1.408, 6.154, 9.763], [2.24, 2.038, 9.464], [9.757, 2.774, 12.13], [4.842, 4.11, 9.302], [5.821, 5.192, 9.995], [3.598, 0.368, 7.948], [8.024, 10.09, 8.692], [2.239, 6.752, 11.087], [5.49, 7.661, 12.444], [4.524, 2.376, 6.259], [1.084, 0.961, 6.027], [5.212, 10.276, 5.942], [9.383, 9.387, 6.139], [8.696, 9.289, 11.661], [0.645, 3.651, 14.989], [1.76, 0.158, 12.566], [1.238, 4.073, 6.125], [2.177, 0.593, 8.737], [4.113, 4.438, 7.916], [8.266, 1.244, 16.938], [6.049, 7.687, 5.928], [3.68, 7.183, 10.453], [2.629, 0.649, 5.546], [8.104, 9.417, 10.16], [4.912, 0.044, 18.945], [6.734, 9.429, 7.929], [9.28, 9.691, 7.744], [1.032, 0.646, 7.615], [7.514, 2.991, 10.886], [1.58, 3.365, 11.66], [1.468, 8.088, 11.614], [10.432, 10.447, 5.446], [4.257, 4.004, 6.358], [5.835, 9.931, 20.199], [10.127, 5.436, 11.896], [1.268, 9.694, 11.406], [10.154, 9.879, 11.469], [0.467, 5.274, 8.757], [4.905, 0.489, 11.632], [8.697, 7.664, 12.223], [4.343, 9.589, 11.103], [6.55, 6.152, 6.242], [5.161, 9.627, 23.742], [7.627, 8.208, 22.4], [2.612, 9.751, 23.856], [3.393, 4.205, 19.135], [1.384, 7.726, 17.92], [10.364, 0.98, 21.813], [2.41, 5.994, 18.219], [10.135, 9.778, 23.899], [9.463, 1.204, 23.546], [3.768, 1.137, 19.173], [10.327, 7.97, 21.746], [9.341, 6.306, 18.91], [9.23, 4.542, 23.413], [9.534, 9.472, 18.412], [0.707, 1.47, 17.912], [8.383, 7.726, 16.115], [5.039, 4.864, 21.71], [10.35, 4.635, 21.698], [2.723, 6.408, 23.783], [7.651, 4.356, 22.229], [7.434, 1.988, 18.706], [0.227, 2.867, 23.692], [8.096, 6.234, 23.874], [6.383, 9.812, 22.173], [9.046, 3.267, 18.736], [3.068, 2.581, 16.807], [1.166, 6.217, 20.035], [2.515, 3.908, 15.536], [5.191, 1.152, 21.937], [5.442, 7.924, 19.599], [3.866, 8.09, 23.294], [1.556, 2.863, 22.167], [7.778, 9.6, 17.194], [2.379, 8.117, 21.88], [1.268, 9.814, 22.249], [6.165, 0.46, 17.975], [3.918, 0.904, 23.547], [10.303, 0.794, 19.582], [6.942, 8.081, 18.23], [9.288, 7.883, 23.451], [0.036, 6.294, 23.755], [2.666, 5.759, 16.297], [2.457, 4.656, 21.939], [8.485, 4.679, 16.328], [5.444, 1.594, 24.554], [5.289, 4.771, 19.612], [0.978, 9.762, 20.154], [8.314, 2.814, 24.255], [6.592, 6.182, 22.356], [10.314, 4.549, 19.594], [7.702, 0.724, 22.825], [7.608, 3.096, 13.742], [3.986, 4.791, 23.448], [7.924, 6.273, 17.471], [8.366, 0.86, 19.942], [0.958, 2.707, 20.172], [6.222, 5.143, 17.673], [3.142, 2.868, 23.617], [4.266, 9.165, 18.422], [6.069, 2.998, 19.621], [2.737, 2.211, 14.211], [5.215, 6.62, 23.73], [2.396, 0.999, 22.025], [1.35, 6.318, 22.185], [4.633, 2.367, 13.844], [5.133, 8.014, 21.644], [5.674, 4.147, 24.234], [4.129, 6.559, 19.094], [2.452, 2.512, 18.633], [4.295, 4.307, 14.615], [0.14, 8.033, 19.35], [6.504, 2.661, 23.315], [7.097, 8.055, 14.153], [3.797, 1.725, 11.58], [0.686, 1.851, 13.464], [1.029, 4.339, 17.999], [7.649, 1.024, 14.489], [9.871, 2.778, 16.506], [6.886, 9.72, 15.43], [5.844, 2.21, 15.37], [0.363, 6.562, 14.582], [5.524, 3.718, 12.444], [2.463, 10.074, 16.366], [6.437, 4.316, 15.601], [4.718, 5.688, 13.026], [9.749, 1.274, 14.851], [5.395, 0.592, 13.16], [6.193, 6.195, 14.61], [7.567, 5.279, 12.287], [6.61, 6.287, 20.24]]}, "structure_after_r2SCAN": {"cell_angstrom": [10.5, 10.5, 30.0], "elements": "Si Si O O Si O Si O Si Si O O O O O O Si O O Si O O Si O O O O O Si O O O O Si O O Si Si O O Si O Si Si O O Si Si O O O O O O Si O O O O O O O Si O O Si O Si Si O O Si O O O O O O Hf O Hf O O O Hf O O O O O O O Hf O O Hf O O O Hf O Hf Hf Hf Hf O Hf O Hf Hf O Hf O O O O O Hf O O Hf Hf O O Hf Hf O O O O O O O O O Hf Hf O O O Hf O Hf Hf Lu O Lu O Lu Lu O O Rb O Rb Lu Lu O O O O O", "tags": "010100001110000111011110010011111110011000011100010101100011100111101110222111122111211111221222111121221221211221212112212121111211122211211112111111111111111111", "positions_angstrom": [[4.026, 0.804, 6.415], [7.094, 3.593, 12.403], [7.85, 9.579, 5.569], [8.191, 6.224, 10.045], [6.425, 9.243, 6.326], [7.815, 1.216, 8.783], [9.622, 6.257, 6.244], [5.628, 2.714, 9.062], [4.85, 8.018, 10.95], [2.742, 2.726, 10.756], [2.474, 5.896, 12.36], [0.784, 2.546, 5.724], [5.471, 4.987, 5.775], [0.204, 5.222, 5.544], [9.85, 6.064, 7.863], [6.02, 7.748, 9.862], [6.806, 1.935, 9.843], [1.721, 10.053, 9.877], [6.724, 6.075, 7.836], [6.706, 6.365, 9.404], [10.269, 4.144, 9.738], [3.643, 4.004, 10.409], [-0.016, 3.853, 11.315], [9.876, 7.841, 5.897], [8.093, 5.905, 5.734], [6.084, 0.721, 10.598], [2.8, 4.302, 5.663], [1.184, 4.244, 7.737], [8.658, 6.072, 11.583], [7.718, 9.759, 12.891], [1.379, 6.175, 9.719], [2.238, 2.059, 9.408], [9.686, 2.721, 12.057], [4.818, 4.091, 9.311], [5.776, 5.184, 10.006], [3.598, 0.368, 7.948], [8.024, 10.09, 8.692], [2.155, 6.761, 11.054], [5.372, 7.543, 12.407], [4.524, 2.376, 6.259], [1.084, 0.961, 6.027], [5.212, 10.276, 5.942], [9.383, 9.387, 6.139], [8.609, 9.214, 11.686], [0.268, 3.407, 14.946], [1.722, 0.107, 12.547], [1.238, 4.073, 6.125], [2.177, 0.593, 8.737], [4.113, 4.438, 7.916], [7.726, 0.988, 16.823], [6.049, 7.687, 5.928], [3.609, 7.145, 10.417], [2.629, 0.649, 5.546], [8.117, 9.381, 10.146], [4.291, -0.252, 18.892], [6.734, 9.429, 7.929], [9.28, 9.691, 7.744], [1.032, 0.646, 7.615], [7.421, 2.937, 10.94], [1.539, 3.32, 11.646], [1.356, 8.083, 11.525], [10.432, 10.447, 5.446], [4.257, 4.004, 6.358], [5.205, 9.619, 20.14], [10.092, 5.377, 11.9], [1.174, 9.683, 11.394], [10.056, 9.891, 11.602], [0.467, 5.274, 8.757], [4.854, 0.433, 11.573], [8.64, 7.586, 12.213], [4.289, 9.531, 11.064], [6.55, 6.152, 6.242], [4.397, 9.272, 23.719], [6.862, 7.853, 22.376], [1.847, 9.396, 23.832], [2.706, 3.906, 19.162], [0.691, 7.382, 17.899], [9.6, 0.637, 21.778], [1.748, 5.666, 18.221], [9.37, 9.424, 23.875], [8.698, 0.849, 23.522], [3.121, 0.82, 19.122], [9.568, 7.622, 21.72], [8.664, 6.037, 18.957], [8.466, 4.187, 23.389], [8.88, 9.189, 18.432], [0.082, 1.173, 17.895], [7.914, 7.548, 16.164], [4.295, 4.508, 21.661], [9.59, 4.293, 21.668], [1.958, 6.054, 23.76], [6.887, 4.001, 22.205], [6.774, 1.793, 18.518], [-0.538, 2.512, 23.669], [7.331, 5.879, 23.85], [5.618, 9.458, 22.149], [8.348, 3.088, 18.61], [2.474, 2.352, 16.817], [0.486, 5.892, 20.022], [2.142, 3.664, 15.462], [4.426, 0.797, 21.913], [4.777, 7.617, 19.545], [3.102, 7.736, 23.27], [0.792, 2.508, 22.143], [7.17, 9.342, 17.179], [1.614, 7.763, 21.856], [0.503, 9.459, 22.226], [5.535, 0.176, 17.904], [3.154, 0.549, 23.523], [9.618, 0.474, 19.541], [6.29, 7.798, 18.171], [8.524, 7.528, 23.427], [-0.729, 5.939, 23.731], [2.11, 5.47, 16.321], [1.692, 4.301, 21.915], [8.069, 4.565, 16.283], [4.679, 1.24, 24.531], [4.622, 4.452, 19.576], [0.291, 9.436, 20.146], [7.549, 2.459, 24.231], [5.828, 5.828, 22.332], [9.635, 4.236, 19.57], [6.937, 0.369, 22.801], [7.498, 2.927, 13.792], [3.221, 4.436, 23.424], [7.345, 6.06, 17.474], [7.682, 0.688, 19.787], [0.249, 2.388, 20.136], [5.707, 4.821, 17.62], [2.378, 2.513, 23.594], [3.633, 8.872, 18.363], [5.364, 2.671, 19.509], [2.452, 2.025, 14.17], [4.45, 6.265, 23.707], [1.632, 0.645, 22.002], [0.585, 5.963, 22.162], [4.331, 2.25, 13.766], [4.352, 7.702, 21.589], [4.91, 3.792, 24.211], [3.515, 6.232, 18.972], [1.808, 2.203, 18.616], [3.915, 4.17, 14.525], [-0.527, 7.711, 19.352], [5.739, 2.306, 23.291], [6.855, 7.874, 14.12], [3.733, 1.672, 11.537], [0.386, 1.642, 13.454], [0.358, 4.029, 17.981], [7.304, 0.824, 14.505], [9.424, 2.561, 16.473], [6.43, 9.502, 15.346], [5.49, 2.087, 15.318], [-0.282, 6.196, 14.869], [5.443, 3.655, 12.521], [1.736, 9.676, 16.424], [6.071, 4.157, 15.542], [4.499, 5.582, 12.974], [9.447, 1.022, 14.834], [5.314, 0.554, 13.1], [5.855, 6.068, 14.607], [7.554, 5.183, 12.37], [5.911, 5.976, 20.227]]}, "run_times": ["melt and quench of 2 cells with the learned potential PET-MAD, 64 runs (162 atoms): 2,003 to 5,338 s each on 4 vCPUs (AMD EPYC, Intel Xeon).", "r²SCAN relaxation, 128 runs (162 atoms): 145 to 901 s each on 16 vCPUs (AMD EPYC, Intel Xeon).", "HSE06 single point, 4 runs (162 atoms): 586 to 920 s each on 16 vCPUs (AMD EPYC, Intel Xeon)."]}